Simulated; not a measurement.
{"film": "amorphous In–Zn oxide (In:Zn = 2:1)", "defect": "an oxygen vacancy", "series": "Oxygen vacancies in amorphous In–Zn oxide (In:Zn = 2:1), from site to site", "method": "Plane-wave PAW DFT in our DFT code, at the one k-point (¼, ¼, ¼) and at the film's own fixed lattice. r²SCAN found the structures, with the middle of a smooth cutoff at 330 eV in the searches and then at 540 eV. HSE06, DD-PBE0 and HISS are single points at those structures, at 510 eV. DD-PBE0 has 1/ε∞ = 0.246 of exact exchange, by the film's calculated ε∞, and HISS is a double range-separated hybrid. An even number of electrons was relaxed without spin, and then tested for a lower magnetic state in r²SCAN, but in the hybrids only at saddles with a narrow gap. \"HSE06, relaxed\" is no single point, but has each structure converged again in HSE06. At each charge DFT relaxed starting structures about the site, and for a full shell that stayed there a learned potential proposed more. The lowest form at the site was taken, which needn't be the lowest in the cell. Where hops were searched, it then settled, step by step, into any lower minimum that it reaches with its electrons kept, either over less than 0.2 eV or, if that minimum is no hop away, by a way no higher than its lowest hop. Values are for the settled form unless they say otherwise. A vacancy lies at that O site of the perfect film which is left over when all O are matched to those by the least movement, so it can move while trapped electrons stay on some of the same metals. An ionised one often settles at another site, and its main level then includes that move. Annealing, which wasn't done, would let an ionised one find lower sites and the glass close up further about it, and so raise its levels. A formation energy has the Fermi level at the conduction edge, counts O from ½O₂ and H from ½H₂ at rest, and has Kumagai and Oba's correction for a charge's images. A level (q/q′) is the Fermi level at which those charges tie. Levels are counted from the same method's conduction edge in the perfect cell, with its atoms at rest, so a negative one is in the gap and a positive one in the band. That edge is at Γ, from a 2×2×2 mesh. Electrons that spread over more than a quarter of the atoms are the band's, and give no value. Atoms' shares and charges, lengths and harmonic wavenumbers are r²SCAN's. A free energy adds the ideal gas and three modes for each atom that comes or goes, and no other change in the film's vibrations or edges. To see whether the glass itself had relaxed, each full shell's form was undone, with any missing O put back in the best of up to 25 holes. A form one hop away wasn't, and may include such a gain. It's the end of one of the lowest few hops, and others may end lower. In, Ga and Zn count as bonded to O within 2.65, 2.35 and 2.5 Å, and to H within 2.45, 2.2 and 2.25. A bond to O is broken or made if it passes that by 0.15 Å on both sides. Coordinates are in Å from the O, the vacant site, the H or the middle of two H.", "film's_making": "The film is modelled by 8 cubic, periodic and stoichiometric cells of 168 atoms, with no surface and no hydrogen of their own. A learned potential cooled each from a melt, at 30 K/ps from 1,900 to 700 K, at no pressure. Most compositions were cooled more slowly, but those like this one then tend to crystallise. r²SCAN relaxed the cells to zero pressure, though a cube keeps a shear stress of about 1 GPa, and aged them: it put a vacancy (neutral, and +2) or a proton at each O, or a hydride beside each metal atom, relaxed, undid that and relaxed again, and kept any form that was over 0.04 eV lower with no O–O or metal–metal bond. A wider search can still find lower ones. A sputtered or ALD film isn't made so, and its structure may differ.", "known_errors": "At 34 sites r²SCAN's search was repeated with twice the effort and another seed. Of their 60 forms, 49 kept their energy within 0.05 eV. Seven came out lower, by up to 0.4 eV (about 30% of r²SCAN's gap), and four higher, by up to 0.75. Forms in five compositions were relaxed again in cells eight times as large, in r²SCAN at the lower cutoff and with no new search. Some bare vacancies then gave their electrons to the band, and fell by 0.4 to 1.5 eV (30% of r²SCAN's gap or more), so the small cell can hold forms that a film wouldn't. They were all three neutral ones whose filled level lay within 0.3 eV of the conduction edge, three of 13 from there to 0.7, and seven of nine at +1 within 0.6, but none of 13 deeper forms. With electrons kept at the defect, 39 levels moved by 0.05 eV (root mean square; 4% of that gap), and 81 formation energies by 0.06, but 20 others, in which more than five atoms move over 0.5 Å, by 0.18 (15%). At the same structures, 16 r²SCAN levels differed in VASP by 0.04 eV, and 40 formation energies by 0.07 (root mean squares; 3 and 5% of the gap). From each method's conduction edge, 29 levels lay on average 0.57 eV higher in r²SCAN than in the RPA with G₀W₀'s edge, and 0.40 higher in HSE06 (19 and 14% of G₀W₀'s gap). DD-PBE0's and HISS's differed from the RPA's by 2 and 5% of it (root mean squares), though their gaps are 17% wider. Where the ionised vacancy barely stays at its site, how far it settles depends on the search. ", "lab_check": "We found no measured thermodynamic level or formation energy of this defect in an amorphous film, so those and their trends with composition are unchecked. In crystalline ZnO, each method makes the vacancy deep, with no stable +1 charge, as is observed. Its filled level's depth there was 32% (1.0 eV) less than its absorption peak's energy in HSE06, which misses our bar of 0.8 eV, and 9 to 11% less in DD-PBE0 and HISS. With no bar set, 53 neutral vacancies' filled levels in amorphous InGaZnO₄ were compared with the mean optical depths of states in two sorts of transistor, which were put down to vacancies only by comparison with DFT. On average HSE06's were 17 and 31% too shallow, DD-PBE0's 36 and 13% too deep, and HISS's within 15%. HSE06's gap of amorphous InGaZnO₄ is 21% under measured ones, and DD-PBE0's and HISS's are 8 to 9% over.", "cell": {"atoms": "In48 Zn24 O96", "side_Å": 13.02, "film's_density_g/cm³": 6.48}, "site": "cell 4, site 160 (In4Zn), an O that was chosen at random, apart from its cell's others", "that_O_in_the_perfect_film": {"its_metals_(and_how_many_O_each_has)": "Zn at 2.08 Å (5 O), In at 2.17 Å (5 O), In at 2.26 Å (5 O), In at 2.40 Å (6 O), In at 2.43 Å (6 O)", "Bader_charge_e": -1.31, "electron's_potential_energy_over_the_mean_at_O_eV": -0.06, "atoms_within_3.5_Å_xyz": "O 0.00 0.00 0.00; Zn -0.57 -0.19 -1.99; In -1.99 0.30 0.81; In 0.06 -2.24 0.31; In 0.15 2.37 -0.36; In 2.18 0.07 1.06; O 0.47 1.51 -2.27; O -1.78 -1.73 1.21; O -0.86 2.16 1.50; O 0.39 -2.17 -1.74; O -2.67 0.38 -1.35; O 1.96 2.15 0.84; O 1.96 -2.03 1.27; O 2.96 -0.24 -0.92; O 1.20 0.20 3.01"}, "cell's_gap_eV": {"r²SCAN": 0.88, "HSE06": 1.9, "DD-PBE0": 2.55, "HISS": 2.79, "HSE06, relaxed": 1.97}, "calculated_static_permittivity_in_the_correction": 14.2, "charges": [{"charge": "+2", "starting_structures": "25, of which 2 went to another place or bonding", "film's_change": {"furthest_move": "Zn by 1.75 Å", "move_over_0.5_Å": "1 Zn and 3 O", "bonds_broken": "1 In–O and 3 Zn–O", "bonds_made": "2 In–O and 2 Zn–O"}, "atoms_within_3.5_Å_xyz": "O -0.44 1.24 1.17; Zn -0.89 -0.12 -2.13; In 0.17 -2.35 0.27; In -2.20 0.21 1.01; In 0.20 2.48 -0.33; O -0.27 -1.94 -1.65; O 0.35 1.43 -2.15; O -1.65 -1.74 1.15; In 2.43 0.21 1.31; O -2.62 0.47 -1.27; O 1.94 -1.89 1.26; O 2.95 0.01 -0.72; O 1.99 2.26 0.91; O 1.36 0.23 3.16", "formation_energy_eV": {"r²SCAN": 1.99, "HSE06": 2.01, "DD-PBE0": 2.6, "HISS": 2.94, "HSE06, relaxed": 2.1}, "of_which_the_images'_correction_in_r²SCAN_eV": 0.28, "a_lower_form_one_hop_away": {"hop": "the vacancy moves", "barrier_in_r²SCAN_eV": 0.27, "formation_energy_eV": {"r²SCAN": 1.9, "HSE06": 1.97, "DD-PBE0": 2.55, "HISS": 2.99, "HSE06, relaxed": 2.06}}, "to_add_for_a_free_energy_eV": {"for its O, against 0.2 bar of O₂": {"100 °C": -0.38}}}, {"charge": "+1", "starting_structures": "1, of which 1 gave electrons to the conduction band", "no_form": "r²SCAN found none here, and the hybrids weren't tried."}, {"charge": "0", "starting_structures": "64, of which 56 gave electrons to the conduction band and 8 went to another place or bonding", "no_form": "r²SCAN found none here, and the hybrids weren't tried."}], "level_(+2/0)_from_the_conduction_edge_eV": "None was found: in r²SCAN no starting structure held further electrons at the defect while that stayed at its site, so there it's a shallow donor.", "notes": ["At charge +2, the film doesn't go back once the defect is undone, but in r²SCAN stays 0.15 eV over where it began."], "note_on_the_runs": "A run of rough relaxations has up to four, with the time of all and the steps of the longest.", "run_times": ["rough r²SCAN relaxations of a search, in our DFT code, 26 runs (167 to 168 atoms): 55 to 1,429 s each on 4 vCPUs (AMD EPYC, Intel Xeon).", "relaxations with a learned potential, and not DFT (167 atoms): 6 s on one shared H100.", "rough r²SCAN relaxations of a search, in our DFT code, 8 runs (167 to 168 atoms): 50 to 1,024 s each on 8 vCPUs (AMD EPYC, Intel Xeon).", "r²SCAN relaxation and single point, in our DFT code, 3 runs (167 to 168 atoms): 150 to 186 s each on 8 vCPUs (AMD EPYC).", "single points in HSE06, DD-PBE0, HISS, with the search for lower states, in our DFT code, 2 runs (167 to 168 atoms): 42 to 48 s each on one H200.", "HSE06 relaxation and single point, in our DFT code, 2 runs (167 to 168 atoms): 21 to 23 s each on one H200.", "the molecule O₂ in each method, in our DFT code (2 atoms): 246 s on 8 vCPUs (AMD EPYC).", "r²SCAN force constants by finite differences, in our DFT code (168 atoms): 193 s on 8 vCPUs (AMD EPYC).", "single points in r²SCAN, HSE06, DD-PBE0, HISS, with the search for lower states, in our DFT code (168 atoms): 123 s on one H200.", "single points in HSE06, with the search for lower states, in our DFT code (168 atoms): 38 s on one H200."]}